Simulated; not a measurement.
{"formula": "LaRu4Sb12", "space_group": "Im-3", "property": "relaxed structure and ground state", "method": {"name": "revPBE", "program": "dft", "in_general": "The crystal is relaxed with density functional theory in a plane-wave PAW code, using revPBE, a GGA functional, with spin. DFT starts from a learned potential's guess (PET-MAD or PET-OMat) where that lies near the starting structure, and from the starting structure too where the guess goes far. A few collinear magnetic orders are tried wherever a moment survives, and the relaxation keeps the starting symmetry unless such an order lowers it. All this is at 0 K, for perfectly ordered crystals, without zero-point energy, spin–orbit coupling, a Hubbard U or long-range dispersion forces."}, "values": {"volume_Å3_per_atom": 24.72, "density_g_per_cm3": 7.92, "formation_energy_eV_per_atom": -0.328, "band_gap_eV": 0.0, "magnetic_order": "none"}, "structure": {"cell": {"a": 9.437}, "sites": [["La", "2a", 0, 0, 0], ["Ru", "8c", 0.25, 0.25, 0.25], ["Sb", "24g", 0, 0.1585, 0.3405]], "relaxed_in": "revPBE", "starting_structure": "a calculated one from the Materials Project", "before_relaxation": {"space_group": "Im-3", "cell": {"a": 9.337}, "sites": [["La", "2a", 0, 0, 0], ["Ru", "8c", 0.25, 0.25, 0.25], ["Sb", "24g", 0, 0.1586, 0.3412]]}}, "notes_on_the_results": {"notes": ["Relaxed LaRu₄Sb₁₂: space group Im-3, 17 atoms in the primitive cell, 24.72 Å³ per atom, 7.92 g/cm³", "Neighbours: La has 12 Sb at 3.54 Å [distorted icosahedron]. Ru has 6 Sb at 2.65 Å [octahedron, angles 84 to 96°]. Sb has 2 Ru at 2.65 Å (126° apart), 2 Sb at 2.99 and 3.01 Å and 1 La at 3.54 Å.", "Formation energy: −0.328 eV per atom, from double hcp La (space group P6_3/mmc), hcp Ru (space group P6_3/mmc) and rhombohedral Sb (space group R-3m).", "Magnetism: no moments survive from a start with parallel spins.", "Band gap (revPBE): none, so it is a metal. The density of states at the Fermi level, averaged over about 0.1 eV, is 0.53 per eV per atom."]}, "run_times": {"this_calculation": ["revPBE single point, 4 runs (17 atoms): from 10 s (5×5×5 k-mesh, light settings) to 21 s (3×3×3 k-mesh, spin-polarised) on 4 vCPUs (Intel Xeon), summing to 64 s.", "revPBE relaxation (17 atoms, 5×5×5 k-mesh, 5 steps): 15 s on 16 vCPUs (AMD EPYC).", "revPBE single point with band energies (17 atoms, 5×5×5 k-mesh, bands at 35 k-points): 26 s on 4 vCPUs (Intel Xeon).", "Together these used 10 vCPU-minutes."]}}